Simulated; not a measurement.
{"formula": "K2PuZrTe4", "space_group": "P2/m", "property": "band gap", "method": {"name": "HSE06, without phonons or spin–orbit coupling", "program": "dft", "known_error": "In our tests HSE06 left no gap in two magnets that are measured to have one of about 1 eV or more."}, "notes": ["The calculation keeps the crystal's symmetry, so it could miss a gap that needs orbitals or charges to order, or atoms to pair.", "The remaining notes are on the crystal's structure and ground state.", "A partly filled 5f shell has several states in r²SCAN, and a calculation can end in one that is up to 0.1 eV per atom above the lowest, with another gap and another ranking of the magnetic orders. In our tests, r²SCAN's volumes for metals with moments on plutonium ran from 6% too small to 10% too large.", "The ground state's moments on plutonium are the spins alone, without the orbital moments that spin–orbit coupling brings. The real moments on plutonium, and their order, may be quite different, and in many such metals they vanish.", "DFT can miss strong correlation in the 5f bands of plutonium, so the real states at the Fermi level may be quite different.", "r²SCAN+rVV10 can give a metal moments that are too large, or that the real one lacks, and can choose the wrong order."], "caution": "The crystal's structure or ground state is in some doubt; see the notes after the results.", "values": {"band_gap_eV": 0.0}, "structure": {"cell": {"a": 7.579, "b": 4.359, "c": 8.56, "beta": 106.89}, "sites": [["K", "1a", 0, 0, 0], ["K", "1e", 0.5, 0.5, 0], ["Pu", "1f", 0, 0.5, 0.5], ["Zr", "1g", 0.5, 0, 0.5], ["Te", "2m", 0.2545, 0, 0.7148], ["Te", "2n", 0.2793, 0.5, 0.2933]], "relaxed_in": "r²SCAN+rVV10", "starting_structure": "a calculated one from the Alexandria database"}, "ground_state": {"method": "r²SCAN+rVV10", "program": "dft", "energy_above_hull_meV_per_atom": 16, "band_gap_eV": 0.0, "band_gap_with_spin_orbit_eV": 0.0, "magnetic_order": "antiferromagnetic", "kind_of_order_is_decided_in_this_method": false}, "notes_on_the_results": {"notes": ["The remaining notes are on the crystal's structure and ground state.", "The magnetic order is undecided, since the lowest states are too close to rank with confidence."]}, "run_times": {"this_property": ["HSE06 single point with band energies, 2 runs (16 atoms, 32 k-points, bands at 10 k-points, spin-polarised): 44 to 80 min each on 32 vCPUs.", "PBEsol+U single point, 3 runs (16 atoms, 6 k-points, spin-polarised): 37 to 78 s each on 4 vCPUs (Intel Xeon), summing to 2.9 min.", "PBEsol+U search for the lowest filling of the orbitals (16 atoms, 6 k-points, spin-polarised, light settings): 2.8 min on 4 vCPUs (Intel Xeon).", "Together these used 66 vCPU-hours."]}}